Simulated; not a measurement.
{"material": "amorphous Si₂Ta₂O₉ on monolayer MoTe₂", "family": "amorphous insulators on monolayer channels", "design": {"channel": "MoTe2", "host": "Si", "guest": "Ta", "share": 0.5, "nitrogen": 0}, "what": "one cell of amorphous Si₂Ta₂O₉", "formula": "Ta16O72Si16", "method": "Quenched from the melt with the learned potential PET-MAD, which also gave the vibrations, and relaxed with its cell in r²SCAN (our DFT code). The gap with vibrations is from one snapshot, so its difference from the gap at rest is noisy. A gap is at Γ. It passes over one filled level for every 20 anions, and up to as many empty ones that are spread over fewer than ten atoms. The optical permittivity is from r²SCAN in VASP.", "check_against_measurements": {"summary": "This method failed its check, against 20 barriers for holes by photoemission on MoS₂ and WS₂ of one or more layers. A change of insulator was 1.31 eV off (root mean square), where 0.5 was allowed and predicting no change gives 1.28. The values were 1.0 eV off, and the worst, one each of TiO₂ and ZnO, 2.5 eV. Three changes of channel on silica were 0.95 eV off, against 0.57. Six conduction edges by internal photoemission were from 0.4 eV too low to 1.4 eV too high. These figures are from before hydrogen was tethered to the anions in the melt. The channel's gap, which the barrier for electrons subtracts, is unchecked, as are the density, the permittivity and the bonds.", "properties": {}}, "caveats": ["By our own rule, a cell is partly crystallised if its cations' strongest Bragg peak is over half a perfect crystal's. Glassy ones have 0.15 to 0.4 of it, and some lie between.", "The hybrid's gaps of these glasses can miss those of real films by about 2 eV either way. Silica's is 9.9 eV against a measured 8.9 (Afanas'ev and Stesmans, 2000)."], "quench_ps": 13.8, "partly_crystallised": false, "density_g_cm3": 4.666, "optical_permittivity_zz": 2.974, "gap_ev": {"r2scan": 4.275, "hse06": 5.365, "dielectric_dependent_pbe0": 6.949, "dielectric_dependent_pbe0_with_vibrations": 6.491}, "cations": {"Si": {"anions_around": 4.0, "median_bond_angstrom": 1.619}, "Ta": {"anions_around": 5.312, "median_bond_angstrom": 1.935}}, "largest_force_left_ev_angstrom": 0.052, "structure_from_learned_potential": {"lattice_angstrom": [[11.769, 0.0, 0.0], [0.0, 11.769, 0.0], [0.0, 0.0, 11.769]], "sites_fractional": [["Si", 0.1517, 0.7482, 0.732], ["Si", 0.1151, 0.9996, 0.3581], ["O", 0.0508, 0.0688, 0.6734], ["O", 0.8397, 0.0408, 0.578], ["O", 0.577, 0.4271, 0.9833], ["O", 0.3342, 0.4029, 0.3501], ["O", 0.1087, 0.9769, 0.0031], ["Ta", 0.1614, 0.7178, 0.2415], ["O", 0.4261, 0.7192, 0.506], ["O", 0.835, 0.6093, 0.6434], ["Si", 0.7888, 0.8846, 0.071], ["O", 0.0681, 0.0169, 0.2294], ["O", 0.9061, 0.964, 0.8494], ["Ta", 0.4052, 0.3486, 0.7442], ["Si", 0.2415, 0.0348, 0.9783], ["Si", 0.0323, 0.9413, 0.1209], ["O", 0.5146, 0.2818, 0.8313], ["O", 0.0923, 0.4083, 0.0168], ["O", 0.2852, 0.7964, 0.1736], ["O", 0.2357, 0.1531, 0.0422], ["O", 0.3329, 0.1998, 0.6739], ["Si", 0.8343, 0.6212, 0.0686], ["Ta", 0.0453, 0.003, 0.8281], ["O", 0.5602, 0.0891, 0.5644], ["Ta", 0.409, 0.0842, 0.5548], ["O", 0.6625, 0.946, 0.4245], ["O", 0.1588, 0.2792, 0.2048], ["Ta", 0.1848, 0.2116, 0.762], ["O", 0.6384, 0.6549, 0.5428], ["O", 0.9102, 0.4275, 0.4216], ["O", 0.1415, 0.3377, 0.4335], ["O", 0.8561, 0.3335, 0.6664], ["O", 0.5681, 0.7533, 0.3439], ["O", 0.9031, 0.9579, 0.0846], ["Ta", 0.3917, 0.6572, 0.8516], ["O", 0.3825, 0.7334, 0.9916], ["Ta", 0.5963, 0.9065, 0.2827], ["Ta", 0.0152, 0.3536, 0.5242], ["O", 0.725, 0.897, 0.1944], ["O", 0.3841, 0.9827, 0.6839], ["O", 0.368, 0.9518, 0.4637], ["O", 0.2647, 0.3256, 0.8346], ["Ta", 0.2491, 0.2538, 0.3289], ["Ta", 0.9103, 0.5558, 0.3237], ["O", 0.2102, 0.7786, 0.6072], ["O", 0.9668, 0.2021, 0.5058], ["O", 0.5526, 0.6325, 0.8874], ["Ta", 0.2931, 0.8023, 0.4742], ["O", 0.9638, 0.5901, 0.0361], ["O", 0.8072, 0.5861, 0.1996], ["O", 0.6178, 0.1133, 0.9247], ["O", 0.4936, 0.8652, 0.156], ["O", 0.4159, 0.7659, 0.7437], ["Si", 0.9683, 0.0759, 0.5561], ["O", 0.3975, 0.5007, 0.7935], ["Si", 0.6447, 0.9899, 0.8696], ["Ta", 0.6148, 0.2663, 0.9663], ["O", 0.0219, 0.9944, 0.4587], ["O", 0.6814, 0.4744, 0.7899], ["O", 0.9373, 0.5051, 0.8053], ["Ta", 0.8207, 0.3966, 0.7982], ["O", 0.2341, 0.058, 0.8422], ["O", 0.0582, 0.812, 0.1553], ["Si", 0.5137, 0.1943, 0.2378], ["O", 0.7083, 0.9243, 0.9706], ["O", 0.2313, 0.6673, 0.8096], ["O", 0.0667, 0.184, 0.8784], ["O", 0.1621, 0.5914, 0.1418], ["O", 0.0328, 0.6559, 0.3283], ["Si", 0.5405, 0.666, 0.4475], ["Ta", 0.7004, 0.957, 0.5858], ["Ta", 0.464, 0.3801, 0.4296], ["O", 0.0301, 0.6914, 0.7111], ["O", 0.1975, 0.1071, 0.3805], ["O", 0.5489, 0.0645, 0.2664], ["O", 0.5176, 0.5318, 0.4122], ["O", 0.701, 0.0046, 0.7468], ["O", 0.3799, 0.218, 0.4586], ["O", 0.7672, 0.2963, 0.9191], ["O", 0.2574, 0.6842, 0.3716], ["O", 0.4595, 0.3807, 0.5953], ["O", 0.0316, 0.5, 0.6001], ["Si", 0.3808, 0.8364, 0.0857], ["Si", 0.9617, 0.5775, 0.6869], ["Si", 0.7721, 0.6862, 0.5474], ["O", 0.3771, 0.207, 0.2328], ["O", 0.8257, 0.6525, 0.4259], ["O", 0.5691, 0.8687, 0.6316], ["O", 0.8171, 0.754, 0.0515], ["O", 0.9959, 0.4634, 0.2146], ["O", 0.5745, 0.2338, 0.1179], ["O", 0.9682, 0.1928, 0.092], ["Si", 0.4752, 0.8902, 0.7269], ["Si", 0.6354, 0.5293, 0.9125], ["O", 0.1039, 0.2962, 0.6615], ["O", 0.1759, 0.8748, 0.3654], ["Si", 0.0557, 0.5104, 0.101], ["O", 0.5254, 0.9222, 0.8504], ["Ta", 0.0978, 0.2486, 0.0516], ["O", 0.1222, 0.8663, 0.7933], ["O", 0.7854, 0.8191, 0.5801], ["O", 0.3378, 0.9494, 0.018], ["O", 0.7525, 0.5575, 0.9783], ["O", 0.5571, 0.2897, 0.3337]]}, "structure_after_r2scan": {"lattice_angstrom": [[12.047, 0.344, -0.06], [0.344, 11.662, 0.187], [-0.06, 0.187, 11.404]], "sites_fractional": [["Si", 0.1398, 0.7446, 0.7512], ["Si", 0.1218, 0.0044, 0.3618], ["O", 0.9867, 0.0594, 0.6602], ["O", 0.8097, 0.043, 0.5286], ["O", 0.6268, 0.4256, 0.9983], ["O", 0.3328, 0.4, 0.3442], ["O", 0.1013, 0.9846, 0.0005], ["Ta", 0.1676, 0.7179, 0.2511], ["O", 0.4333, 0.7128, 0.5162], ["O", 0.8525, 0.5978, 0.6443], ["Si", 0.7981, 0.9103, 0.0753], ["O", 0.0899, 0.0288, 0.2243], ["O", 0.8953, 0.9933, 0.8835], ["Ta", 0.3875, 0.3633, 0.7494], ["Si", 0.2284, 0.0247, 0.9601], ["Si", 0.0361, 0.9524, 0.1262], ["O", 0.4916, 0.3257, 0.863], ["O", 0.1045, 0.4234, 0.0102], ["O", 0.2888, 0.7943, 0.183], ["O", 0.2363, 0.155, 0.9981], ["O", 0.3411, 0.2026, 0.6926], ["Si", 0.8448, 0.6548, 0.0451], ["Ta", 0.0199, 0.0147, 0.8172], ["O", 0.5585, 0.0786, 0.5587], ["Ta", 0.4103, 0.0813, 0.5724], ["O", 0.6491, 0.9114, 0.4297], ["O", 0.171, 0.268, 0.1916], ["Ta", 0.188, 0.2099, 0.7628], ["O", 0.6494, 0.6451, 0.5436], ["O", 0.911, 0.4408, 0.4143], ["O", 0.1352, 0.3385, 0.4157], ["O", 0.8662, 0.3171, 0.6544], ["O", 0.5638, 0.7342, 0.3357], ["O", 0.9047, 0.9766, 0.1169], ["Ta", 0.3903, 0.6591, 0.86], ["O", 0.4023, 0.716, 0.0119], ["Ta", 0.5985, 0.8888, 0.2773], ["Ta", 0.0107, 0.3437, 0.5092], ["O", 0.7305, 0.8788, 0.196], ["O", 0.4133, 0.0006, 0.7225], ["O", 0.3574, 0.9471, 0.5013], ["O", 0.2393, 0.3468, 0.8174], ["Ta", 0.2531, 0.2505, 0.329], ["Ta", 0.9146, 0.5757, 0.3155], ["O", 0.2064, 0.7696, 0.6259], ["O", 0.9485, 0.2037, 0.4737], ["O", 0.5473, 0.6072, 0.8712], ["Ta", 0.2936, 0.7941, 0.4942], ["O", 0.9721, 0.6121, 0.0164], ["O", 0.8216, 0.627, 0.1832], ["O", 0.5814, 0.1296, 0.8846], ["O", 0.4881, 0.8708, 0.153], ["O", 0.411, 0.7806, 0.7593], ["Si", 0.9365, 0.0757, 0.5267], ["O", 0.3673, 0.5208, 0.7754], ["Si", 0.6458, 0.0046, 0.8732], ["Ta", 0.6151, 0.2644, 0.9653], ["O", 0.0138, 0.9947, 0.4431], ["O", 0.7065, 0.4635, 0.7896], ["O", 0.9424, 0.4696, 0.8158], ["Ta", 0.8334, 0.362, 0.7974], ["O", 0.2072, 0.0401, 0.8167], ["O", 0.0639, 0.8202, 0.1633], ["Si", 0.5144, 0.1827, 0.2406], ["O", 0.7113, 0.989, 0.9973], ["O", 0.2305, 0.6945, 0.8476], ["O", 0.0538, 0.1957, 0.8613], ["O", 0.1645, 0.5982, 0.1426], ["O", 0.0388, 0.6601, 0.3351], ["Si", 0.5444, 0.6551, 0.4525], ["Ta", 0.6946, 0.949, 0.5864], ["Ta", 0.46, 0.3741, 0.4304], ["O", 0.0475, 0.6535, 0.7314], ["O", 0.2001, 0.1076, 0.393], ["O", 0.5551, 0.0518, 0.2719], ["O", 0.5182, 0.5224, 0.4189], ["O", 0.7072, 0.0025, 0.7479], ["O", 0.375, 0.2175, 0.4671], ["O", 0.7651, 0.2578, 0.9088], ["O", 0.2577, 0.677, 0.3899], ["O", 0.4531, 0.3786, 0.6005], ["O", 0.039, 0.4689, 0.6108], ["Si", 0.3795, 0.8297, 0.0891], ["Si", 0.9719, 0.5511, 0.6993], ["Si", 0.7781, 0.681, 0.5526], ["O", 0.3804, 0.1958, 0.2334], ["O", 0.8272, 0.6664, 0.4225], ["O", 0.5743, 0.8583, 0.646], ["O", 0.8321, 0.7907, 0.0158], ["O", 0.9975, 0.4791, 0.2045], ["O", 0.5749, 0.2199, 0.117], ["O", 0.9736, 0.2226, 0.0821], ["Si", 0.4924, 0.8867, 0.7503], ["Si", 0.6561, 0.5291, 0.9074], ["O", 0.113, 0.2456, 0.6296], ["O", 0.1853, 0.8767, 0.3774], ["Si", 0.0606, 0.5274, 0.0915], ["O", 0.5573, 0.903, 0.873], ["Ta", 0.1028, 0.2614, 0.0378], ["O", 0.0765, 0.8617, 0.7898], ["O", 0.7877, 0.8107, 0.5969], ["O", 0.3243, 0.9329, 0.0015], ["O", 0.7566, 0.596, 0.9619], ["O", 0.5524, 0.2776, 0.3371]]}, "run_times": ["r²SCAN and HSE06 on the channel in our DFT code, 2 runs (3 to 12 atoms): 17 to 235 s each on 16 vCPUs (AMD EPYC, Intel Xeon).", "melt, quench and vibrations of the glass with PET-MAD, 6 runs (104 atoms): 1,718 to 2,191 s each on 4 vCPUs (AMD EPYC).", "r²SCAN relaxation of the glass in our DFT code, 6 runs (104 atoms): 182 to 539 s each on 16 vCPUs (AMD EPYC, Intel Xeon).", "levels of the glass in our DFT code, once with HSE06 and twice with dielectric-dependent PBE0, 6 runs (104 atoms): 229 to 577 s each on 16 vCPUs (AMD EPYC, Intel Xeon).", "melt and quench of the film with PET-MAD, 16 runs (155 atoms): 921 to 2,681 s each on 4 vCPUs (AMD EPYC, Intel Xeon).", "relaxation of the sheet on the film with PET-MAD and D3, 16 runs (191 atoms): 321 to 770 s each on 4 vCPUs (AMD EPYC, Intel Xeon).", "r²SCAN+rVV10 relaxation of the stack in our DFT code, 16 runs (191 atoms): 99 to 500 s each on 16 vCPUs (AMD EPYC, Intel Xeon)."]}